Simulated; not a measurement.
{"formula": "SrAuBi", "space_group": "P6_3/mmc", "property": "plasma frequency and Fermi velocity", "method": {"name": "r²SCAN+rVV10", "program": "The DFT code and BoltzTraP2 26.3.1", "known_error": "In our tests on 28 metals, its plasma frequencies missed the measured ones by 13% in the median and were mostly too high, most of all in the magnets Fe and FeSn, at 1.7 and 2.6 times the measured."}, "notes": ["The sums over the Fermi surface are at 300 K, without spin–orbit coupling. The plasma frequency is Drude's, unscreened. All electrons are taken to have one mean free path λ, which isn't calculated. Correlations that make electrons heavier are left out."], "caution": "Some of these results are doubtful; see the notes after them.", "values": {"plasma_frequency_eV": 1.41, "rms_fermi_velocity_1e5_m_per_s": 7.29, "resistivity_times_mean_free_path_1e-16_ohm_m2": 194, "lowest_plasma_frequency_eV": 0.62, "highest_plasma_frequency_eV": 1.67, "resistivity_times_mean_free_path_along_best_axis_1e-16_ohm_m2": 143, "resistivity_times_mean_free_path_along_worst_axis_1e-16_ohm_m2": 670}, "structure": {"cell": {"a": 4.83, "c": 8.7}, "sites": [["Sr", "2a", 0, 0, 0], ["Au", "2c", "1/3", "2/3", 0.25], ["Bi", "2d", "1/3", "2/3", 0.75]], "relaxed_in": "r²SCAN+rVV10", "starting_structure": "a calculated one from the Open Quantum Materials Database"}, "ground_state": {"method": "r²SCAN+rVV10", "program": "dft", "energy_above_hull_meV_per_atom": 0, "magnetic_order": "none"}, "notes_on_the_results": {"notes": ["The plasma frequency is 1.67 eV in the ab plane and 0.62 along c, with a root mean square of 1.41. On their own k-mesh, these sums have 0.042 states per eV and atom at the Fermi level.", "The resistivity times λ is 143 × 10⁻¹⁶ Ω m² in the ab plane and 670 along c, with a harmonic mean of 194.", "These figures aren't quite converged: between the two densest k-meshes that were used, the lowest, the middle and the highest plasma frequency differ by 0.00, 0.10 and 0.10 eV, and their root mean square by 6%.", "A check of the slopes at some points suggests that the interpolation makes the plasma frequency about 6% too low.", "In this method it has few carriers, whose number rests on a slight overlap of the bands, so these figures are only rough.", "The remaining notes are on the crystal's structure and ground state.", "Learned potentials relaxed some other structures of this formula and put them higher, and DFT didn't calculate them, so one may still be lower."]}, "run_times": {"this_property": ["r²SCAN+rVV10 single point with band energies, 2 runs (6 atoms, 320 k-points): 10 s (bands at 56 k-points) and 21 s (bands at 120 k-points) on 4 vCPUs (AMD EPYC).", "r²SCAN+rVV10 single point with band energies, 18 runs (6 atoms, 320 k-points): from 8 s (bands at 320 k-points) to 32 s (bands at 1,954 k-points) on 16 vCPUs (AMD EPYC), summing to 6.1 min.", "BoltzTraP2, band interpolation and Boltzmann transport, 5 runs (6 atoms, 4 bands): from 3 s (56 irreducible k-points) to 20 s (1,540 irreducible k-points) on 4 vCPUs (Intel Xeon), summing to 37 s.", "BoltzTraP2, band interpolation and Boltzmann transport, 2 runs (6 atoms, 4 bands): 2.0 min (4,336 irreducible k-points) and 15 min (11,726 irreducible k-points) on 32 vCPUs.", "Together these used 11 vCPU-hours."]}}